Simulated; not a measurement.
{"material": "amorphous SiO₂/largely crystalline HfO₂ with an oxide layer of 75% B and 25% Zr", "family": "dipole layers between amorphous silica and largely crystalline hafnia", "design": {"dopant": "B", "codopant": "Zr", "share": 25}, "added_cations_1e14_per_cm2": {"B": 5.44, "Zr": 1.81}, "method": "Learned potentials made this structure. NEP89 quenched the two films, and PET-MAD relaxed them, and then, with every mass set to 25 u, melted the middle of the stack at 5000 K, held it at 3200 K for 4.5 ps, cooled it to 1400 K in 9 ps and then to 100 K, and relaxed it. r²SCAN at 500 eV (PAW, Γ point, dipole correction) then relaxed it for up to 12 steps, towards 0.12 eV/Å. Atoms tagged 0 stayed where the potentials put them, and those tagged 2 moved as one body. The undoped stacks' and crystalline oxides' values were calculated beforehand in the DFT code, with the same PAW files. A threshold shift is the vacuum step of a blank, which is the same stack with a layer of HfO₂, less this stack's.", "check_against_measurements": "This method missed its check: for six elements, differences between mean shifts were 0.32 V off, where 0.25 was allowed and predicting no change gives 0.44. That supports a large change's direction, and not its size. The other quantities are unchecked. No measured shift was compared for B. No measured shift was compared for Zr.", "limits": "There is no silicon channel, gate metal or fixed charge, and the layer was put at the interface by hand. The potentials have no explicit long-range electrostatics. PET-MAD's energies favour large dipoles more than r²SCAN's do, so it probably exaggerates differences between layers. The slab's free faces can set its gap. The melt's height is fixed by an assumed volume for each oxide, which the added thickness mostly repeats.", "note": "This is one small glass. Its step scatters from glass to glass by 0.6 to 1.2 V, depending on the layer, so only the mean of many is a prediction. A state's shares are as the DFT code divides it among the atoms, and another division would give other shares.", "zero_of_the_shifts": "The blank only adds HfO₂ to HfO₂, which should shift nothing, yet its vacuum step lies 0.26 ± 0.05 V from that of the stack with no layer, for an unknown cause. So the zero of these shifts is unsure by about that much, and those from the blank were mostly more negative than the measured ones. This layer's mean shift is negative from the blank and positive from the stack with no layer, so the calculation doesn't show which way it moves a threshold.", "threshold_shift_of_all_cells_V": {"mean": -0.006, "standard_error": 0.083, "cells": 126, "mean_from_the_stack_with_no_layer": 0.252}, "r2SCAN": {"vacuum_step_hafnia_less_silica_eV": -2.231, "slab_gap_eV": 3.232, "highest_filled_state_shares": {"O": 0.93, "Si": 0.07, "Hf": 0.0, "Zr": 0.0, "B": 0.0}, "lowest_empty_state_shares": {"O": 0.39, "Si": 0.0, "Hf": 0.61, "Zr": 0.0, "B": 0.0}, "threshold_shift_V": 0.377, "largest_force_left_eV_per_angstrom": 0.177, "dopants": {"B": {"effective_coordination_number": 3.13, "oxygen_bond_angstrom": 1.397, "share_of_its_oxygens_on_Si": 0.28, "share_of_its_oxygens_on_Hf": 0.67}, "Zr": {"effective_coordination_number": 4.54, "oxygen_bond_angstrom": 2.026, "share_of_its_oxygens_on_Si": 0.4, "share_of_its_oxygens_on_Hf": 0.5}}, "Si_O_Si_bridges": 42, "oxygens_on_one_Si": 11, "O_O_bonds": 0}, "structure_from_the_learned_potentials": {"cell_angstrom": [10.5, 10.5, 29.0], "elements": "O O O O O O O O O O Si O O Si O Si O Si Si Si O O Si O Si Si O O O O O O O O O Si Si Si Si O O O O Si Si Si Si O O O O O O Si O Si Si Si O Si Si O O O Si O O O O O O O Hf O O Hf O O O Hf Hf O Hf O Hf Hf Hf Hf O Hf O O Hf O O O Hf Hf Hf O O O O O O O O O O O O Hf Hf O Hf Hf O O O Hf O O Hf O O O O O Hf O O O O O O Hf O O Hf O O O O Hf O O O Zr B B O Zr B O B O O O O O O O B B O", "tags": "000000101001100110010111001110000001011111110011010100101011101010111111111211222211112211212122112222211112221211221211111121212122122122112222111111111111111111111", "positions_angstrom": [[5.554, 1.892, 6.358], [6.562, 4.452, 5.85], [10.26, 9.547, 7.795], [0.335, 1.472, 8.914], [4.855, 10.169, 7.722], [3.696, 0.195, 5.382], [6.307, 3.698, 12.155], [0.95, 10.071, 5.468], [9.303, 7.258, 13.014], [6.982, 8.707, 7.823], [5.445, 3.518, 6.652], [1.279, 8.65, 12.223], [3.814, 1.763, 12.347], [2.313, 3.588, 6.286], [0.058, 5.784, 8.061], [3.754, 6.636, 9.492], [0.843, 6.782, 10.345], [0.138, 5.9, 6.446], [1.889, 1.726, 8.518], [5.21, 9.638, 14.357], [4.656, 7.613, 8.627], [3.121, 5.355, 8.992], [1.8, 7.241, 11.543], [7.907, 3.725, 9.811], [2.177, 0.62, 5.842], [10.296, 10.442, 9.124], [4.342, 5.362, 12.186], [1.334, 1.062, 11.918], [9.249, 1.969, 11.278], [8.821, 9.131, 5.765], [3.919, 3.954, 6.194], [5.776, 3.847, 8.242], [0.394, 7.495, 6.096], [2.238, 0.575, 7.45], [6.264, 9.827, 5.582], [6.447, 9.413, 11.535], [7.304, 8.705, 6.21], [2.503, 2.163, 11.455], [10.291, 5.771, 9.688], [7.662, 8.386, 11.307], [9.018, 10.302, 10.064], [5.967, 5.535, 10.133], [3.329, 10.058, 11.67], [2.915, 4.852, 12.774], [7.601, 5.665, 6.292], [6.919, 4.729, 9.046], [8.692, 0.488, 11.531], [5.708, 8.993, 12.927], [7.612, 5.646, 7.914], [3.246, 7.454, 10.795], [9.173, 5.46, 5.845], [9.298, 10.273, 12.857], [2.057, 3.175, 7.833], [10.387, 9.056, 6.252], [1.102, 9.804, 9.953], [5.102, 0.3, 6.238], [5.869, 5.193, 11.745], [5.566, 8.991, 8.588], [10.36, 4.254, 10.308], [1.712, 10.032, 11.426], [9.056, 3.523, 10.953], [7.103, 7.134, 5.755], [1.928, 6.142, 12.704], [1.957, 2.213, 5.419], [8.269, 6.976, 11.798], [1.336, 4.87, 5.936], [5.64, 9.423, 10.136], [6.948, 6.206, 12.399], [2.234, 3.694, 11.849], [8.872, 6.305, 10.407], [2.756, 1.847, 9.883], [7.075, 0.41, 11.696], [4.77, 2.952, 18.184], [1.256, 1.789, 20.026], [8.362, 6.894, 19.898], [1.364, 7.186, 22.086], [8.891, 4.538, 16.542], [8.383, 4.307, 19.441], [8.363, 5.82, 23.562], [10.114, 4.521, 23.191], [4.866, 1.937, 22.089], [4.866, 5.818, 23.558], [10.23, 5.201, 19.562], [8.469, 1.529, 19.812], [1.277, 0.359, 16.434], [8.376, 7.995, 17.883], [6.612, 9.77, 23.188], [6.616, 4.524, 23.189], [1.72, 4.334, 19.692], [6.44, 0.02, 19.368], [6.612, 8.297, 21.796], [0.101, 3.319, 18.539], [1.363, 1.935, 22.09], [1.255, 7.048, 19.872], [1.362, 8.626, 23.611], [8.362, 0.568, 23.565], [4.411, 8.714, 17.501], [10.013, 10.496, 19.572], [10.112, 9.772, 23.189], [3.114, 3.047, 21.805], [10.114, 3.047, 21.803], [8.36, 8.627, 23.608], [4.867, 3.377, 23.615], [8.741, 8.433, 15.995], [0.801, 4.722, 16.218], [4.566, 9.714, 19.386], [4.571, 2.623, 16.196], [4.86, 0.568, 23.561], [10.114, 8.297, 21.799], [3.114, 8.298, 21.799], [6.334, 0.155, 14.919], [8.363, 7.185, 22.084], [2.582, 3.688, 16.006], [3.286, 7.247, 17.991], [4.863, 7.186, 22.084], [3.115, 4.521, 23.191], [10.371, 0.809, 17.823], [1.364, 5.816, 23.559], [6.441, 8.818, 17.96], [6.71, 5.63, 19.571], [1.688, 1.985, 15.566], [7.276, 6.14, 17.53], [3.384, 5.741, 19.284], [5.084, 4.398, 19.559], [8.364, 3.378, 23.615], [8.266, 9.562, 19.347], [10.111, 5.768, 21.603], [6.249, 1.371, 17.945], [8.364, 1.935, 22.091], [4.67, 1.7, 19.912], [1.363, 3.375, 23.618], [3.106, 0.519, 21.604], [3.562, 4.619, 17.588], [3.114, 5.77, 21.605], [10.109, 0.519, 21.606], [2.992, 0.532, 19.466], [4.863, 8.626, 23.612], [6.611, 0.52, 21.605], [8.733, 2.588, 18.095], [1.478, 9.509, 19.842], [1.36, 0.567, 23.563], [6.615, 5.769, 21.601], [6.616, 3.048, 21.802], [3.112, 9.773, 23.189], [2.911, 10.229, 17.484], [7.267, 3.087, 14.201], [3.079, 4.41, 14.295], [9.634, 8.847, 14.216], [7.643, 4.895, 17.061], [10.175, 5.154, 16.764], [10.372, 8.58, 18.553], [6.562, 1.953, 15.668], [3.724, 0.441, 12.664], [8.622, 4.061, 12.438], [7.422, 3.596, 12.976], [8.366, 1.708, 16.419], [3.911, 0.032, 13.943], [10.086, 6.115, 17.776], [2.59, 2.389, 18.304], [5.04, 6.862, 19.953], [6.834, 3.809, 17.346], [0.73, 9.547, 15.124], [0.941, 8.301, 19.356], [1.448, 2.989, 19.117], [4.751, 8.641, 15.539]]}, "structure_after_r2SCAN": {"cell_angstrom": [10.5, 10.5, 29.0], "elements": "O O O O O O O O O O Si O O Si O Si O Si Si Si O O Si O Si Si O O O O O O O O O Si Si Si Si O O O O Si Si Si Si O O O O O O Si O Si Si Si O Si Si O O O Si O O O O O O O Hf O O Hf O O O Hf Hf O Hf O Hf Hf Hf Hf O Hf O O Hf O O O Hf Hf Hf O O O O O O O O O O O O Hf Hf O Hf Hf O O O Hf O O Hf O O O O O Hf O O O O O O Hf O O Hf O O O O Hf O O O Zr B B O Zr B O B O O O O O O O B B O", "tags": "000000101001100110010111001110000001011111110011010100101011101010111111111211222211112211212122112222211112221211221211111121212122122122112222111111111111111111111", "positions_angstrom": [[5.554, 1.892, 6.358], [6.562, 4.452, 5.85], [10.26, 9.547, 7.795], [0.335, 1.472, 8.914], [4.855, 10.169, 7.722], [3.696, 0.195, 5.382], [6.26, 3.864, 12.306], [0.95, 10.071, 5.468], [9.449, 7.223, 12.826], [6.982, 8.707, 7.823], [5.445, 3.518, 6.652], [1.186, 8.661, 12.248], [3.829, 1.709, 12.407], [2.313, 3.588, 6.286], [0.058, 5.784, 8.061], [3.624, 6.752, 9.468], [0.747, 6.812, 10.369], [0.138, 5.9, 6.446], [1.889, 1.726, 8.518], [5.452, 9.471, 14.203], [4.656, 7.613, 8.627], [3.017, 5.431, 9.053], [1.73, 7.266, 11.528], [7.905, 3.666, 9.754], [2.177, 0.62, 5.842], [10.296, 10.442, 9.124], [4.356, 5.6, 11.938], [1.349, 1.117, 11.922], [9.257, 2.02, 11.332], [8.821, 9.131, 5.765], [3.919, 3.954, 6.194], [5.776, 3.847, 8.242], [0.394, 7.495, 6.096], [2.238, 0.575, 7.45], [6.264, 9.827, 5.582], [6.539, 9.407, 11.438], [7.304, 8.705, 6.21], [2.565, 2.157, 11.454], [10.278, 5.76, 9.657], [7.776, 8.422, 11.175], [8.986, 10.389, 10.014], [6.08, 5.576, 10.127], [3.264, 10.003, 11.84], [3.047, 4.93, 12.628], [7.601, 5.665, 6.292], [6.919, 4.729, 9.046], [8.732, 0.524, 11.51], [5.716, 8.881, 12.72], [7.612, 5.646, 7.914], [3.099, 7.638, 10.713], [9.173, 5.46, 5.845], [9.443, 10.273, 12.757], [2.057, 3.175, 7.833], [10.387, 9.056, 6.252], [1.069, 9.81, 10.008], [5.102, 0.3, 6.238], [5.92, 5.333, 11.725], [5.566, 8.991, 8.588], [10.392, 4.243, 10.253], [1.681, 10.071, 11.475], [9.073, 3.541, 10.879], [7.103, 7.134, 5.755], [1.965, 6.154, 12.666], [1.957, 2.213, 5.419], [8.326, 6.995, 11.694], [1.336, 4.87, 5.936], [5.659, 9.477, 10.104], [6.99, 6.341, 12.385], [2.374, 3.718, 11.778], [8.83, 6.259, 10.306], [2.782, 1.8, 9.883], [7.126, 0.399, 11.722], [5.407, 2.72, 17.873], [1.922, 1.531, 19.665], [9.048, 6.591, 19.559], [2.054, 6.903, 21.722], [9.517, 4.268, 16.205], [9.074, 4.02, 19.097], [9.053, 5.538, 23.198], [10.804, 4.238, 22.827], [5.556, 1.654, 21.725], [5.556, 5.535, 23.194], [10.885, 4.957, 19.208], [9.15, 1.264, 19.415], [2.003, 0.196, 16.059], [9.046, 7.72, 17.582], [7.302, 9.487, 22.824], [7.306, 4.242, 22.825], [2.38, 4.072, 19.382], [7.12, -0.251, 18.998], [7.302, 8.014, 21.432], [0.806, 3.092, 18.154], [2.053, 1.652, 21.726], [1.896, 6.78, 19.533], [2.052, 8.343, 23.247], [9.051, 0.285, 23.202], [5.032, 8.412, 17.297], [10.709, 10.243, 19.193], [10.801, 9.489, 22.825], [3.804, 2.764, 21.441], [10.804, 2.764, 21.439], [9.05, 8.344, 23.244], [5.557, 3.095, 23.252], [9.342, 8.247, 15.738], [1.42, 4.537, 15.898], [5.236, 9.462, 19.118], [5.158, 2.432, 15.886], [5.55, 0.285, 23.197], [10.804, 8.014, 21.435], [3.803, 8.016, 21.435], [6.711, -0.136, 14.668], [9.053, 6.902, 21.72], [3.212, 3.521, 15.708], [3.817, 7.008, 17.739], [5.552, 6.903, 21.72], [3.805, 4.238, 22.827], [11.069, 0.593, 17.457], [2.054, 5.534, 23.196], [7.087, 8.56, 17.659], [7.381, 5.302, 19.207], [2.298, 1.858, 15.218], [7.914, 5.88, 17.186], [4.026, 5.492, 18.986], [5.74, 4.128, 19.273], [9.054, 3.095, 23.252], [8.956, 9.302, 19.007], [10.801, 5.486, 21.24], [6.812, 1.082, 17.567], [9.054, 1.652, 21.727], [5.345, 1.449, 19.573], [2.053, 3.092, 23.255], [3.796, 0.237, 21.241], [4.222, 4.408, 17.301], [3.804, 5.487, 21.241], [10.799, 0.236, 21.242], [3.671, 0.28, 19.115], [5.553, 8.343, 23.248], [7.301, 0.237, 21.241], [9.471, 2.317, 17.692], [2.17, 9.24, 19.499], [2.05, 0.284, 23.199], [7.305, 5.487, 21.237], [7.306, 2.765, 21.438], [3.802, 9.49, 22.825], [3.585, 9.982, 17.19], [7.577, 2.95, 14.024], [3.53, 4.461, 14.072], [10.067, 8.79, 13.939], [8.273, 4.629, 16.731], [10.78, 4.936, 16.419], [11.058, 8.332, 18.203], [7.099, 1.641, 15.407], [3.776, 0.397, 12.756], [8.613, 4.212, 12.288], [7.494, 3.663, 12.902], [8.961, 1.421, 16.067], [4.157, -0.032, 14.006], [10.666, 5.896, 17.427], [3.252, 2.16, 17.952], [5.731, 6.606, 19.569], [7.47, 3.558, 17.069], [1.214, 9.492, 14.814], [1.623, 8.042, 19.003], [2.12, 2.741, 18.768], [5.115, 8.38, 15.325]]}, "run_times": ["melt and quench of 2 cells with the learned potential PET-MAD, 64 runs (165 atoms): 2,003 to 8,393 s each on 4 vCPUs (AMD EPYC, Intel Xeon).", "r²SCAN relaxation, 128 runs (165 atoms): 113 to 844 s each on 16 vCPUs (AMD EPYC, Intel Xeon).", "HSE06 single point, 4 runs (165 atoms): 447 to 680 s each on 16 vCPUs (AMD EPYC, Intel Xeon)."]}